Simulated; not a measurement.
{"formula": "ZnO2", "space_group": "Pa-3", "property": "point defect", "of": {"defect": "O vacancy"}, "method": {"name": "DD-RSH-CAM supercell at one k-point, with the atoms held where r²SCAN left them after a search in PBEsol, and corrected for its size", "program": "VASP 6.6.1, with our DFT code for the band gap and the permittivities, and pydefect 0.10.1 for the correction", "known_error": "Seven anion vacancies' levels were 0.2 eV from measured ones on average."}, "notes": ["The remaining notes are on the crystal's structure and ground state.", "The gap in r²SCAN is typically 20 to 30% too narrow, by our tests."], "caution": "Some of these results are doubtful; see the notes after them.", "structure": {"cell": {"a": 4.873}, "sites": [["Zn", "4a", 0, 0, 0], ["O", "8c", 0.4122, 0.4122, 0.4122]], "relaxed_in": "r²SCAN", "starting_structure": "a calculated one from the Materials Project"}, "values": {"stable_charges": null, "transition_levels": null}, "ground_state": {"method": "r²SCAN", "program": "our DFT code", "energy_above_hull_meV_per_atom": 213, "magnetic_order": "none"}, "notes_on_the_results": {"notes": ["Charges from +2 to −4 were calculated, in a supercell of 96 atoms whose images lie 9.7 Å apart. There, at one mean-value k-point, away from Γ, VASP relaxed 15 defect structures with PBEsol, and then, with r²SCAN, the best at each charge that the defect held. A relaxation stops, often at its first step in the second functional, once it is predicted to gain under 4 meV more in the first or 8 meV in the second, and that gain is counted. One that runs out of steps may have up to 50 meV left. The size correction (after Kumagai and Oba) uses a static permittivity of 9.9.", "VASP then ran DD-RSH-CAM on five of the defect's structures and on the perfect cell, with the atoms held. Those are the states that were stable in r²SCAN or might become so, and the hybrid hasn't tested any other charge. The valence-band top is the perfect cell's highest level, moved by r²SCAN's step from its k-point to the true top, and the gap of 6.4 eV is DD-RSH-CAM's by our DFT code. DD-RSH-CAM's share of exact exchange falls from 100% at short range to 26% at long range, which is the inverse of the crystal's electronic permittivity, and is half way between at 0.3 Å.", "Its levels in DD-RSH-CAM aren't settled, since not every run finished soundly.", "Counting from the valence-band top, the study from r²SCAN's energies, in HSE06's gap of 4.5 eV, has (0/−1) at 1.81 eV; (−1/−3) unsettled at 2.19 eV; (−3/−4) at 2.55 eV. That puts (0/−1) 2.66 eV and (−3/−4) 1.92 eV below HSE06's conduction-band bottom. Not all of that study's levels are settled.", "These further numbers aren't settled. By DD-RSH-CAM's own states, at 0, −1, −3 and −4, (0/−1) lies 3.06 eV below the conduction-band bottom, (−1/−3) lies 2.85 eV below the conduction-band bottom and (−3/−4) lies 2.33 eV below the conduction-band bottom.", "The remaining notes are on the crystal's structure and ground state.", "Learned potentials relaxed some other structures of this formula and put them higher, and DFT didn't calculate them, so one may still be lower."]}, "run_times": {"this_property": ["Our DFT code, r²SCAN DFPT permittivity and Born charges with their ground state (12 atoms, 5×5×5 k-mesh, further k-points of its own for the field's response): 8 s on 4 vCPUs (AMD EPYC).", "Our DFT code, RPA@r²SCAN dielectric matrix at one q-point with its ground state (12 atoms, 4 k-points, 1,038 empty bands, 150 eV screening cutoff): 10 s on 16 vCPUs (AMD EPYC).", "Our DFT code, DD-RSH-CAM single point (12 atoms, 5×5×5 k-mesh): 16 s on 16 vCPUs (AMD EPYC).", "Our DFT code, DD-RSH-CAM's screened stand-in single point with band energies, 2 runs (12 atoms, 5×5×5 k-mesh): 24 s (bands at 1 k-point) and 31 s (bands at 2 k-points) on 16 vCPUs (AMD EPYC).", "Our DFT code, r²SCAN single point (12 atoms, 5×5×5 k-mesh): 4 s on 4 vCPUs (AMD EPYC).", "Our DFT code, HSE06 single point with band energies, 2 runs (12 atoms, 5×5×5 k-mesh): 24 s (bands at 1 k-point) and 27 s (bands at 2 k-points) on 16 vCPUs.", "Our DFT code, r²SCAN single point with band energies (12 atoms, 250 k-points, bands at 4 k-points): 5 s on 4 vCPUs (AMD EPYC).", "Our DFT code, r²SCAN DFPT Γ-point phonons, permittivity and Born charges with their ground state (12 atoms, 5×5×5 k-mesh, further k-points of its own for the field's response): 15 s on 16 vCPUs (AMD EPYC).", "pydefect, finite-size charge corrections, 20 runs: 2 to 4 s each on 4 vCPUs (AMD EPYC), summing to 54 s.", "Its runs, timed or not, include those on the perfect crystal, and the semilocal search for the defect's structures."]}}